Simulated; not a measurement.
{"formula": "TbFeO3", "space_group": "Pnma", "property": "the electronic and static permittivities, Born charges and optical vibrations at Γ", "method": {"name": "the dielectric response, starting from the crystal as relaxed in r²SCANh", "program": "our DFT code", "run_in": "r²SCAN, with HSE06's ε∞", "as_run": ["A magnet's response isn't set up here in r²SCANh, so the crystal was relaxed again in r²SCAN. Its cell is then 0.4% larger, and its gap on the k-mesh is 1.70 eV."], "in_general": "Perturbation theory gives the electronic permittivity and, except in most magnets, the Born charges. Where it can't take the ground state's functional, another stands in. Harmonic vibrations give the ions' part. Against measurements, r²SCAN's electronic permittivity was typically 5% off (HSE06's 2%), at worst 31% high or 66% low, and the top frequency 3%. Across 120 crystals, r²SCAN's static permittivity was typically 4% off below 20, and 21% above. Our DFT code gives the electrons' response and force constants. A repeat uses VASP. Our own scripts take slopes where runs give only forces or Berry phases, impose symmetry and sum rules, find the modes, and apply Gonze and Lee's formulas.", "caveats": ["Our DFT code calculated the vibrations at Γ and the Born charges in r²SCAN, from the forces and the Berry phases with atoms moved, for the relaxed crystal, in its magnetic order. Perturbation theory here doesn't take that functional with spin, so the electronic permittivity is HSE06's, on the same structure. In our tests HSE06's electronic permittivity was 5% below the measured one in MnO, and 7 to 25% below PBEsol+U's in four oxides.", "Our PAW files hold the 4f electrons of Tb in the core, as those of a trivalent ion, so its 4f moments and levels are left out unless a method treats that shell by name."]}, "notes": ["A magnet's response isn't set up here in r²SCANh, so the crystal was relaxed again in r²SCAN. Its cell is then 0.4% larger, and its gap on the k-mesh is 1.70 eV.", "Our DFT code calculated the vibrations at Γ and the Born charges in r²SCAN, from the forces and the Berry phases with atoms moved, for the relaxed crystal, in its magnetic order. Perturbation theory here doesn't take that functional with spin, so the electronic permittivity is HSE06's, on the same structure. In our tests HSE06's electronic permittivity was 5% below the measured one in MnO, and 7 to 25% below PBEsol+U's in four oxides."], "values": {"electronic_permittivity": "5.01 (in HSE06, on the structure from r²SCAN)", "static_permittivity": 28.2, "refractive_index": "2.238 (in HSE06, on the structure from r²SCAN)", "birefringence": "0.048 (in HSE06, on the structure from r²SCAN)", "lowest_optical_vibration_at_Γ_in_cm⁻¹": "81 (in r²SCAN)", "highest_vibration_at_Γ_without_the_longitudinal_shift_in_cm⁻¹": "629 (in r²SCAN)", "highest_vibration_at_Γ_with_the_longitudinal_shift_in_cm⁻¹": 677}, "structure": {"cell": {"a": 5.594, "b": 7.601, "c": 5.28}, "sites": [["Tb", "4c", 0.0683, 0.25, 0.4814], ["Fe", "4a", 0, 0, 0], ["O", "4c", 0.463, 0.25, 0.6081], ["O", "8d", 0.1966, 0.5557, 0.6944]], "relaxed_in": "r²SCANh", "starting_structure": "a measured one from the Crystallography Open Database"}, "notes_on_the_results": {"notes": ["Electronic permittivity ε∞, with the ions held: 5.12 along a, 4.90 along b and 5.00 along c, with a mean of 5.01. Well below the gap and above the vibrations, the mean gives a refractive index of 2.238, and the birefringence is 0.048.", "Born charges in e, as means over directions: Tb +3.89, Fe +4.32, O1 −2.75 (principal values −3.44, −2.81 and −2.00), O2 −2.73 (principal values −3.57, −2.41 and −2.21).", "Static permittivity, with the ions free and the cell held: 27.6 along a, 27.9 along b and 29.1 along c, with a mean of 28.2. Of the 23.2 that the ions add to the mean, 4.20 comes from the vibration at 234 cm⁻¹ (kinetic energy 62% Fe and 35% O), 3.69 from that at 232 cm⁻¹ (59% O and 35% Fe) and 3.10 from that at 300 cm⁻¹ (58% Fe and 40% O). The lowest vibration that adds 0.1 or more is at 109 cm⁻¹ (78% Tb and 20% Fe), and adds 0.13. The polar vibrations' mean frequency, weighted by what each adds and taken over inverse squares, is 230 cm⁻¹.", "Optical vibrations at Γ, without the longitudinal shift, run from 81 to 629 cm⁻¹, and number 57. The lowest one's kinetic energy is 81% Tb and 10% O, and the highest one's 100% O. With the field that a long polar wave brings, the highest frequency in any direction is 677 cm⁻¹, and that vibration's kinetic energy is 81% O and 15% Fe.", "For comparison, the crystal was relaxed again and calculated wholly in PBEsol, with a U of 3.5 eV on Fe. Its volume there is 0.4% smaller. That gives a mean electronic permittivity of 6.45 and a static one of 26.6, with the lowest vibration at 78 cm⁻¹."]}, "run_times": {"this_calculation": ["Our DFT code, r²SCAN single point (20 atoms, 54 k-points, spin-polarised): 21 s on 4 vCPUs (AMD EPYC).", "Our DFT code, r²SCAN single point (20 atoms, 180 k-points, spin-polarised): 32 s on 16 vCPUs (Intel Xeon).", "Our DFT code, r²SCAN relaxation (20 atoms, 54 k-points, spin-polarised, 5 steps): 49 s on 16 vCPUs (Intel Xeon).", "Our DFT code, r²SCAN single point with band energies, 2 runs (20 atoms, 180 k-points, spin-polarised): 39 s (bands at 20 k-points) and 50 s (bands at 102 k-points) on 16 vCPUs (AMD EPYC).", "Our DFT code, r²SCAN finite-difference Γ-point phonons with their ground state (20 atoms, 72 k-points, spin-polarised): 11 min on 16 vCPUs (AMD EPYC).", "Our DFT code, r²SCAN single point with Berry-phase polarisation, 18 runs (20 atoms, 120 k-points, spin-polarised): 73 s to 3.3 min each on 16 vCPUs, summing to 36 min.", "Our DFT code, HSE06 single point (20 atoms, 24 k-points, spin-polarised): 91 s on 16 vCPUs (AMD EPYC).", "Our DFT code, HSE06 DFPT permittivity and Born charges with their ground state (20 atoms, 24 k-points, spin-polarised): 9.2 min on 32 vCPUs (Intel Xeon).", "Our DFT code, PBEsol+U single point (20 atoms, 54 k-points, spin-polarised): 16 s on 4 vCPUs (AMD EPYC).", "Our DFT code, PBEsol+U single point (20 atoms, 180 k-points, spin-polarised): 33 s on 16 vCPUs (Intel Xeon).", "Our DFT code, PBEsol+U relaxation (20 atoms, 54 k-points, spin-polarised, 6 steps): 44 s on 16 vCPUs (Intel Xeon).", "Our DFT code, PBEsol+U single point with band energies, 2 runs (20 atoms, 180 k-points, spin-polarised): 33 s (bands at 5 k-points) and 56 s (bands at 102 k-points) on 16 vCPUs (Intel Xeon).", "Our DFT code, PBEsol+U DFPT Γ-point phonons, permittivity and Born charges with their ground state (20 atoms, 72 k-points, 288-point k-mesh for the field's response in a reduced basis, spin-polarised): 18 min on 16 vCPUs (AMD EPYC).", "Together these used 24 vCPU-hours."]}}